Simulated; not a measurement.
{"formula": "La6AuS5", "space_group": "C2/m", "property": "plasma frequency and Fermi velocity", "method": {"name": "r²SCAN+rVV10", "program": "The DFT code and BoltzTraP2 26.3.1", "known_error": "In our tests on 28 metals, its plasma frequencies missed the measured ones by 13% in the median and were mostly too high, most of all in the magnets Fe and FeSn, at 1.7 and 2.6 times the measured."}, "notes": ["BoltzTraP2 interpolated the bands from 1550 irreducible k-points. The sums over the Fermi surface are at 300 K, without spin–orbit coupling. The plasma frequency is Drude's, unscreened. All electrons are taken to have one mean free path λ, which isn't calculated. Correlations that make electrons heavier are left out."], "structure": {"cell": {"a": 7.264, "b": 12.578, "c": 7.247, "beta": 109.46}, "sites": [["La", "4i", 0.2564, 0, 0.745], ["La", "8j", 0.2443, 0.3289, 0.7453], ["Au", "2a", 0, 0, 0], ["S", "2d", 0, 0.5, 0.5], ["S", "4g", 0, 0.3337, 0], ["S", "4h", 0, 0.1651, 0.5]], "relaxed_in": "r²SCAN+rVV10", "starting_structure": "a calculated one from the Alexandria database"}, "values": {"plasma_frequency_eV": 2.22, "rms_fermi_velocity_1e5_m_per_s": 3.0, "resistivity_times_mean_free_path_1e-16_ohm_m2": 32.0, "lowest_plasma_frequency_eV": 1.93, "highest_plasma_frequency_eV": 2.43, "resistivity_times_mean_free_path_along_best_axis_1e-16_ohm_m2": 27.3, "resistivity_times_mean_free_path_along_worst_axis_1e-16_ohm_m2": 39.6}, "ground_state": {"method": "r²SCAN+rVV10", "program": "dft", "energy_above_hull_meV_per_atom": 29, "magnetic_order": "none"}, "notes_on_the_results": {"notes": ["The plasma frequency is 2.43 eV at 10° from [101], 2.28 at 10° from [10−1] and 1.93 along b, with a root mean square of 2.22. On their own k-mesh, these sums have 0.55 states per eV and atom at the Fermi level.", "The resistivity times λ is 27.3 × 10⁻¹⁶ Ω m² at 10° from [101], 31.3 at 10° from [10−1] and 39.6 along b, with a harmonic mean of 32.0."]}, "run_times": {"this_property": ["r²SCAN+rVV10 single point with band energies, 7 runs (12 atoms, 160 k-points): from 14 s (bands at 88 k-points) to 79 s (bands at 1,550 k-points) on 16 vCPUs (AMD EPYC), summing to 4.0 min.", "BoltzTraP2, band interpolation and Boltzmann transport, 4 runs (12 atoms, 7 bands): from 3 s (88 irreducible k-points) to 16 s (1,550 irreducible k-points) on 4 vCPUs (AMD EPYC), summing to 28 s.", "Together these used 66 vCPU-minutes."]}}